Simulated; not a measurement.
{"formula": "BeO", "space_group": "P6_3mc", "property": "thermal expansion", "method": {"name": "the quasi-harmonic approximation to first order (Grüneisen's relation), by finite displacements in r²SCAN", "program": "The DFT code for the forces and stresses, with our own scripts for the phonons and their sums", "known_error": "In our test of r²SCAN on 31 insulators without moments, mostly simple and all bonded in three dimensions, the mean coefficient near 300 K was typically 9% from the measured one, and nine in ten were within 20%, while the seven whose axes were compared, all uniaxial, were typically 1 × 10⁻⁶/K off along an axis and 4 at worst, which a crystal that expands more may exceed."}, "notes": ["The phonons are frozen waves at 4 special wavevectors, in supercells of up to 16 atoms, with the crystal pulled and pushed by up to 0.8%.", "The modes and the stiffness are kept as at 0 K, so above 300 K a real crystal's coefficient usually rises further than these do.", "The full quasi-harmonic approximation, which lets the crystal soften as it swells and here, as a simplification, takes each frequency as a straight line in the strain, tends to overshoot in insulators.", "In our test, a finer set of wavevectors typically moved the Grüneisen parameter of a group of modes by under 0.1, but by up to 0.4, and its mean frequency by up to 6%.", "The listed modes are at the volume of 0 K, and their Grüneisen parameters are for pressure from all sides. A single mode's is less sure than a group's, above all at a low frequency.", "Left out are defects, melting and other changes of phase, and any anharmonicity beyond the modes' shift with strain.", "A mean coefficient is over the directions, and at one temperature unless a range is named. The bulk moduli are Reuss's bound. Those at 0 and 300 K are the static lattice's at those temperatures' volumes, so they have only the softening that comes from swelling. The modes are grouped by frequency, and their Grüneisen parameters are weighted by heat capacity. Those, the thermal pressures and any compliances are at the volume of 0 K with zero-point motion, and the mean coefficient is the thermal pressure over three times the modulus there.", "Wavevectors q are in the reciprocal axes of the conventional cell.", "The remaining notes are on the crystal's structure and ground state.", "The gap in r²SCAN is typically 20 to 30% too narrow, by our tests."], "values": {"mean_linear_expansion_at_300_K_1e-6_per_K": 4.8, "expansion_by_axis_at_300_K_1e-6_per_K": {"a": 5.0, "b": 5.0, "c": 4.3}, "thermal_pressure_by_axis_at_300_K_MPa_per_K": {"a": 3.2, "b": 3.2, "c": 2.9}, "compliances_at_0_K_per_TPa": {"S11 + S12": 1.87, "S13": -0.32, "S33": 2.19}, "mean_linear_expansion_by_temperature_1e-6_per_K": {"100 K": 0.2, "200 K": 2.3, "300 K": 4.8, "400 K": 6.5, "500 K": 7.6, "700 K": 8.7, "1000 K": 9.5, "1300 K": 9.8}, "mean_linear_expansion_from_300_to_1000_K_1e-6_per_K": 8.1, "fully_quasi_harmonic_expansion_at_300_K_1e-6_per_K": 4.8, "mean_gruneisen_parameter_at_300_K": 1.01, "mean_frequency_by_third_of_the_modes_cm-1": {"lowest": 408, "middle": 643, "highest": 814}, "gruneisen_parameter_by_third_of_the_modes": {"lowest": 0.6, "middle": 1.4, "highest": 1.4}, "part_of_mean_expansion_by_third_of_the_modes_1e-6_per_K": {"lowest": 1.3, "middle": 2.0, "highest": 1.4}, "thermal_pressure_at_300_K_MPa_per_K": 3.1, "zero_point_swelling_percent_of_volume": 1.45, "volume_at_300_K_Å3_per_atom": 6.96, "density_at_300_K_g_per_cm3": 2.98, "static_bulk_modulus_GPa": 225, "bulk_modulus_at_0_K_GPa": 216, "bulk_modulus_at_300_K_GPa": 215, "heat_capacity_at_constant_pressure_at_300_K_J_per_K_mol_atoms": 12.9, "specific_heat_at_300_K_J_per_g_K": 1.03, "calculated_wavevectors": [{"at": "q = (1/4, 0, 0)", "percent_of_zone": 25.0, "modes_as_cm-1_and_gruneisen_parameter": [[236, 0.3], [248, 0.44], [403, 1.09], [428, 0.32], [541, 0.74], [670, 1.99], [670, 1.82], [680, 1.44], [707, 1.68], [722, 1.42], [821, 0.92], [1043, 0.88]]}, {"at": "q = (1/4, 0, 1/2)", "percent_of_zone": 25.0, "modes_as_cm-1_and_gruneisen_parameter": [[345, 0.45], [345, 0.45], [391, 0.75], [391, 0.75], [530, 1.15], [530, 1.15], [690, 1.78], [690, 1.78], [700, 1.68], [700, 1.68], [988, 0.89], [988, 0.89]]}, {"at": "q = (1/4, 1/4, 0)", "percent_of_zone": 25.0, "modes_as_cm-1_and_gruneisen_parameter": [[416, 0.44], [438, 0.55], [528, 0.92], [601, 0.5], [607, 0.4], [624, 1.08], [669, 1.98], [690, 1.96], [693, 2.05], [721, 1.77], [790, 1.0], [916, 0.9]]}, {"at": "q = (1/4, 1/4, 1/2)", "percent_of_zone": 25.0, "modes_as_cm-1_and_gruneisen_parameter": [[392, 0.26], [392, 0.26], [521, 0.78], [521, 0.78], [646, 1.1], [646, 1.1], [668, 1.87], [668, 1.87], [712, 1.74], [712, 1.74], [904, 0.89], [904, 0.89]]}]}, "measured": ["The measured bulk modulus is 224.4 GPa, from the elastic constants (quoted by Toher et al., arXiv:1611.05714, 2016).", "The measured heat capacity is 12.8 J/(K·mol of atoms), at 298 K, from a thermochemical table (quoted by the CRC Handbook of Chemistry and Physics, 2000).", "The measured linear thermal expansion is 5.65 × 10⁻⁶/K, at room temperature (quoted by Schick et al., arXiv:1701.03966, 2017).", "The measured linear thermal expansion is (7.3 ± 0.7) × 10⁻⁶/K, along c, from 293 to 793 K, by x-ray diffraction, on a powder (Bayer, Proceedings of the British Ceramic Society, 1973). Expansion usually quickens as a crystal warms, so a value that takes in higher temperatures tends to lie above the one at 300 K.", "The measured linear thermal expansion is (8.2 ± 0.8) × 10⁻⁶/K, in the basal plane, from 293 to 793 K, by x-ray diffraction, on a powder (Bayer, Proceedings of the British Ceramic Society, 1973). Expansion usually quickens as a crystal warms, so a value that takes in higher temperatures tends to lie above the one at 300 K.", "Measured: Grüneisen parameter 1.27.", "Measured: Grüneisen parameter 1.27 (bromellite, 298 K).", "Measured: bulk modulus 220 GPa (room temperature or extrapolated to static limit).", "Measured: bulk modulus 212 GPa.", "Measured: bulk modulus 228 GPa.", "Measured: density 3.025 g/cm³ (given as relative density).", "Measured: density 3.01 g/cm³ (wurtzite, X-ray density).", "Measured: density 3.01 g/cm³ (theoretical density).", "Measured: heat capacity 6.11 cal/(mol K), or 12.8 J/(K·mol of atoms) (α, 298 K).", "Measured: heat capacity 25.76 J/(mol K) (300 K).", "Measured: heat capacity 12.88 J/(K·mol of atoms) (300 K).", "Measured: linear thermal expansion coefficient 9 10⁻⁶/K (wurtzite, ceramic).", "Measured: linear thermal expansion coefficient 7.8 10⁻⁶/K (in the basal plane, 301 to 747 K).", "Measured: linear thermal expansion coefficient 6.7 10⁻⁶/K (along c, 301 to 747 K).", "Measured: linear thermal expansion coefficient 7.6 10⁻⁶/K (ceramic, 298 to 423 K).", "Measured: linear thermal expansion coefficient 8.9 10⁻⁶/K (along c, 301 to 1405 K).", "Measured: volume 6.90 Å³/atom (diffraction)."], "structure": {"cell": {"a": 2.691, "c": 4.37}, "sites": [["Be", "2b", "1/3", "2/3", 0], ["O", "2b", "1/3", "2/3", 0.3777]], "relaxed_in": "r²SCAN", "starting_structure": "a measured one from the Crystallography Open Database"}, "ground_state": {"method": "r²SCAN", "program": "dft", "energy_above_hull_meV_per_atom": 0, "magnetic_order": "none"}, "notes_on_the_results": {"notes": ["The wavevectors were chosen by the learned potentials PET-OMAD and PET-MAD, which give 5.3 and 4.9 × 10⁻⁶/K for the mean coefficient, on structures that the potentials relaxed and DFT didn't. In our tests such a set typically missed a denser one's mean coefficient by 1%, and one time in ten by 4%, and an axis by three times as much.", "No mode at these wavevectors has a negative Grüneisen parameter.", "In DFT the crystal has no imaginary mode at the wavevectors that were calculated for these numbers, near the volume that zero-point motion gives it. It is stable throughout the zone in the learned potentials PET-OMAD, PET-MAD and PET-OMat, on structures that the potentials relaxed and DFT didn't.", "A separate calculation of its harmonic spectrum, by frozen waves, found no imaginary mode at its own wavevectors."]}, "run_times": {"this_property": ["The learned potential PET-OMAD, relaxation, and quasi-harmonic phonons in supercells (4-atom unit cell): 76 s on 4 vCPUs (AMD EPYC).", "The learned potential PET-MAD, relaxation, and quasi-harmonic phonons in supercells (4-atom unit cell): 1.7 min on 4 vCPUs (AMD EPYC).", "The learned potential PET-OMat, relaxation, and quasi-harmonic phonons in supercells (4-atom unit cell): 80 s on 4 vCPUs (AMD EPYC).", "r²SCAN single point, 68 runs: from 4 s (4 atoms, 1,008 k-points) to 11 s (16 atoms, 96 k-points) on 4 vCPUs (AMD EPYC), summing to 9.5 min.", "Together these used 55 vCPU-minutes."]}}